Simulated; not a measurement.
{"material": "NbC on InP(110)", "family": "semiconductors under one contact", "design": {"semiconductor": "InP", "face": "(110)", "contact": "NbC"}, "name": "NbC on InP(110)", "semiconductor": "InP", "semiconductor_face": "(110)", "contact": "NbC", "contact_structure": "rock salt", "contact_space_group": "Fm-3m", "spin": "none, so any magnetic order is left out", "terminating_element": null, "segregated_element": null, "method": "Periodic cells of alternating semiconductor and contact, each with two interfaces and its own orientation of the contact, which takes the strain. The learned potential PET-MAD chose each cell's endings and arrangement. Our DFT code then relaxed all but the semiconductor's middle in r²SCAN (PAW, 480 eV). A barrier joins r²SCAN's Fermi level to the bulk's HSE06 band edges through the electrostatic potential in that middle, with spin–orbit coupling in the valence edge. It and the interface energy are means of the cell's two interfaces. The interface energy is against the bulk semiconductor and the strained contact, whose strain energy is the learned potential's, at the chemical potentials given, which are in the middle of any range that is left free, and against the pure element for any added atoms. That with no reservoir has each cell at the potentials that favour it least, of those that the two crystals allow. A relaxation has settled once its forces are under 0.12 eV/Å and the next step promises under 0.03 eV, or once they are under 0.35 eV/Å and two steps have gained under 0.03 eV.", "check_against_measurements": {"summary": "The calculated electron barriers were compared with 84 published values, for cleanly laid metals and a few silicides on 16 semiconductors, and their difference between two semiconductors under one contact was 0.42 eV off (root mean square), or 0.38 eV without two partly finished cases. Diamond, SiC, GaN and ZnO were then set aside, as their barriers had been 0.6 to 1.2 eV off in separate checks of changing the contact, and on the other eleven it was 0.30 eV off, against 0.58 eV for predicting none, with barriers that were 0.16 eV too low on average, and nearly 0.4 eV on ZnS, ZnTe and CdTe. The difference between two contacts on one III–V crystal was worse than predicting none, and so was that between two nitrides or other such compounds on Si or Ge. On Ge, counting a later comparison, six of the seven contacts that were calculated under 0.35 eV measure 0.49 to 0.60. The ordered alloys, InAs, GaSb, AlSb, AlP, BP, BAs, BeTe, CdSe, the polar faces of CdS, compound contacts on any of these but Si and Ge, hole barriers, interface energies and the effect of changing the face are unchecked.", "properties": {"electron barrier": {"bar": "missed, with an error in a change of 0.42 eV, against a bar of 0.40 and 1.50 for predicting no change, once two partly finished cases are counted", "least_change_taken_as_resolved": "0.45 eV"}}, "failed": {"a barrier's change between two contacts on one III–V crystal": "an error in a change of 0.22 eV, against a bar of 0.40 and 0.17 for predicting no change", "a barrier's change between two nitrides or other such compounds on Si or Ge": "an error in a change of 0.36 eV, against a bar of 0.40 and 0.26 for predicting no change"}}, "notes": ["with one cell, the barrier is that of the arrangement found, and another search could give a different one", "every interface is clean and at 0 K; the search lets the outer 3 to 4 Å of each crystal mix, which for a reactive metal can take up most or all of the contact, as that may be only 11 Å thick", "the search is short and can miss the lowest arrangement, and the barriers have no image lowering or band bending", "the k-mesh is shifted to leave out the zone's centre, so states at a band's very edge aren't sampled; a negative barrier means that the Fermi level lies in the band, and its size is rough", "VASP supplied the band edges' small steps from the k-mesh to the true extrema, and the spin–orbit shift"], "caution": "Some of these results are doubtful; see the notes after them.", "electron_barrier_eV": 0.02, "hole_barrier_eV": 1.32, "hse06_band_gap_eV": 1.34, "interface_energy_J_per_m2": 0.57, "interface_energy_with_no_reservoir_J_per_m2": 1.32, "values_are": "means over the cells", "cells_without_a_result": 0, "barrier_standard_error_eV": 0.14, "barrier_standard_error_is": "from the 0.14 eV by which such a contact's cells usually scatter", "chemical_potentials_against_the_elements_eV": {"In": -0.38, "P": -0.38, "Nb": -0.69, "C": -0.69}, "cells": [{"contact_face": "(111)", "contact_strains_percent": [4.8, -1.7], "area_angstrom2": 98.6, "formula": "C55In52Nb66P56", "electron_barrier_eV": 0.02, "hole_barrier_eV": 1.32, "interface_energy_J_per_m2": 0.57, "k_mesh": [4, 2, 1], "largest_force_eV_per_angstrom": 0.095, "relaxation_settled": true, "thickest_mixed_layer_angstrom": 0.0, "contact_atoms": 121, "contact_atoms_over_3.6_angstrom_from_the_semiconductors": 81, "structure_from_the_learned_potential": {"lattice_angstrom": [[8.349, 0.0, 0.0], [0.0, 11.807, 0.0], [3.767, -2.109, 42.437]], "species": ["Nb", "Nb", "Nb", "Nb", "Nb", "Nb", "Nb", "Nb", "Nb", "Nb", "Nb", "C", "C", "C", "C", "C", "C", "C", "C", "C", "C", "C", "Nb", "Nb", "Nb", "Nb", "Nb", "Nb", "Nb", "Nb", "Nb", "Nb", "Nb", "P", "P", "P", "P", "P", "P", "In", "In", "In", "In", "In", "In", "In", "In", "P", "P", "P", "P", "P", "P", "P", "In", "In", "In", "P", "In", "In", "In", "In", "In", "P", "P", "P", "P", "In", "In", "In", "In", "P", "P", "P", "P", "In", "In", "In", "In", "P", "P", "P", "P", "In", "In", "In", "In", "P", "P", "P", "P", "In", "In", "In", "In", "P", "P", "P", "P", "In", "In", "In", "In", "P", "P", "P", "P", "P", "P", "In", "In", "P", "P", "In", "In", "In", "In", "P", "P", "In", "In", "P", "P", "P", "P", "P", "P", "In", "In", "In", "In", "In", "In", "In", "In", "P", "P", "P", "P", "P", "P", "Nb", "Nb", "Nb", "Nb", "Nb", "Nb", "Nb", "Nb", "Nb", "Nb", "Nb", "C", "C", "C", "C", "C", "C", "C", "C", "C", "C", "C", "Nb", "Nb", "Nb", "Nb", "Nb", "Nb", "Nb", "Nb", "Nb", "Nb", "Nb", "C", "C", "C", "C", "C", "C", "C", "C", "C", "C", "C", "Nb", "Nb", "Nb", "Nb", "Nb", "Nb", "Nb", "Nb", "Nb", "Nb", "Nb", "C", "C", "C", "C", "C", "C", "C", "C", "C", "C", "C", "Nb", "Nb", "Nb", "Nb", "Nb", "Nb", "Nb", "Nb", "Nb", "Nb", "Nb", "C", "C", "C", "C", "C", "C", "C", "C", "C", "C", "C"], "cartesian_positions_angstrom": [[2.113, 5.929, -16.39], [2.878, 9.156, -16.352], [5.208, 6.998, -16.351], [1.368, 2.673, -16.344], [4.466, 3.745, -16.342], [6.737, 1.622, -16.331], [8.233, 8.059, -16.337], [5.932, 10.216, -16.324], [3.656, 0.533, -16.325], [7.458, 4.818, -16.32], [0.619, 11.33, -16.288], [6.443, 8.402, -15.088], [3.394, 7.375, -15.09], [2.661, 4.095, -15.089], [5.695, 5.193, -15.053], [1.086, 9.51, -15.024], [4.944, 1.983, -15.023], [0.324, 6.254, -15.029], [4.158, 10.576, -15.004], [7.197, 11.63, -14.988], [1.869, 0.904, -14.99], [7.939, 3.05, -14.99], [3.833, 5.57, -14.061], [3.084, 2.307, -13.919], [0.949, 4.461, -13.916], [5.467, 0.285, -13.901], [7.629, 9.747, -13.902], [4.618, 8.78, -13.9], [2.369, 10.848, -13.88], [6.907, 6.661, -13.881], [1.62, 7.692, -13.877], [6.155, 3.392, -13.859], [0.075, 1.328, -13.798], [2.206, 5.896, -12.134], [2.86, 9.063, -12.103], [1.516, 2.631, -12.046], [8.237, 7.929, -11.974], [6.155, 8.521, -11.957], [6.482, 1.644, -11.943], [4.475, 4.461, -11.638], [0.401, 11.418, -11.566], [7.859, 5.088, -11.551], [3.892, 11.736, -11.529], [2.223, 8.928, -9.523], [1.932, 2.976, -9.453], [6.298, 2.579, -9.397], [6.228, 9.087, -9.402], [0.092, 10.376, -9.331], [4.189, 10.593, -9.295], [4.22, 4.098, -9.23], [8.155, 4.344, -9.205], [2.115, 7.385, -7.439], [6.227, 7.449, -7.408], [2.064, 1.518, -7.337], [4.19, 5.886, -7.332], [8.317, 5.98, -7.262], [0.069, 11.798, -7.24], [6.312, 1.364, -7.208], [4.145, 0.092, -7.174], [2.087, 2.952, -5.218], [2.087, 8.855, -5.218], [6.262, 2.952, -5.218], [6.262, 8.855, -5.218], [0.0, 10.331, -5.218], [0.0, 4.428, -5.218], [4.174, 10.331, -5.218], [4.174, 4.428, -5.218], [4.174, 5.904, -3.131], [4.174, 0.0, -3.131], [0.0, 5.904, -3.131], [0.0, 0.0, -3.131], [2.087, 1.476, -3.131], [2.087, 7.38, -3.131], [6.262, 1.476, -3.131], [6.262, 7.38, -3.131], [6.262, 8.855, -1.044], [6.262, 2.952, -1.044], [2.087, 8.855, -1.044], [2.087, 2.952, -1.044], [4.174, 4.428, -1.044], [4.174, 10.331, -1.044], [0.0, 4.428, -1.044], [0.0, 10.331, -1.044], [0.0, 0.0, 1.044], [0.0, 5.904, 1.044], [4.174, 0.0, 1.044], [4.174, 5.904, 1.044], [6.262, 7.38, 1.044], [6.262, 1.476, 1.044], [2.087, 7.38, 1.044], [2.087, 1.476, 1.044], [2.087, 2.952, 3.131], [2.087, 8.855, 3.131], [6.262, 2.952, 3.131], [6.262, 8.855, 3.131], [0.0, 10.331, 3.131], [0.0, 4.428, 3.131], [4.174, 10.331, 3.131], [4.174, 4.428, 3.131], [4.174, 5.904, 5.218], [4.174, 0.0, 5.218], [0.0, 5.904, 5.218], [0.0, 0.0, 5.218], [2.087, 1.476, 5.218], [2.087, 7.38, 5.218], [6.262, 1.476, 5.218], [6.262, 7.38, 5.218], [8.334, 4.322, 7.243], [4.151, 4.352, 7.244], [2.072, 8.921, 7.27], [6.291, 8.892, 7.285], [4.196, 10.348, 7.319], [8.347, 10.408, 7.344], [2.082, 2.874, 7.352], [6.232, 2.885, 7.354], [4.126, 5.962, 9.17], [-0.0, 5.847, 9.235], [2.017, 7.355, 9.289], [6.262, 7.301, 9.291], [8.301, 0.083, 9.447], [4.195, 11.745, 9.455], [2.134, 1.435, 9.534], [6.21, 1.532, 9.586], [0.21, 4.393, 11.303], [8.163, 10.158, 11.314], [4.242, 4.714, 11.318], [4.068, 10.021, 11.369], [1.888, 8.684, 11.437], [6.19, 8.529, 11.506], [2.348, 3.002, 11.569], [6.307, 3.191, 11.611], [0.469, 5.482, 13.522], [4.106, 5.901, 13.568], [3.492, 10.867, 13.637], [7.709, 10.797, 13.652], [6.654, 7.314, 13.896], [5.536, 0.615, 14.034], [1.658, 8.205, 14.033], [2.981, 2.715, 14.106], [0.136, 1.57, 14.134], [6.139, 3.83, 14.16], [8.112, 8.517, 15.797], [6.627, 2.056, 15.875], [2.048, 6.418, 15.862], [3.628, 1.002, 15.882], [4.282, 4.097, 15.872], [1.288, 3.047, 15.895], [7.253, 5.264, 15.898], [5.134, 7.452, 15.94], [5.82, 10.71, 15.969], [2.746, 9.508, 15.968], [0.552, 11.787, 16.032], [0.248, 6.737, 16.966], [2.504, 4.572, 17.002], [6.336, 8.859, 17.037], [5.536, 5.657, 17.036], [4.799, 2.398, 17.049], [7.836, 3.518, 17.044], [3.293, 7.765, 17.053], [1.016, 9.9, 17.061], [1.807, 1.367, 17.082], [7.104, 0.244, 17.088], [4.054, 10.992, 17.08], [0.742, 4.946, 18.298], [3.765, 5.973, 18.318], [7.593, 10.228, 18.346], [6.041, 3.862, 18.339], [1.478, 8.105, 18.347], [6.85, 7.088, 18.35], [5.305, 0.619, 18.36], [4.55, 9.213, 18.359], [3.002, 2.796, 18.364], [2.304, 11.362, 18.372], [8.318, 1.727, 18.381], [5.03, 7.404, 19.649], [1.986, 6.339, 19.656], [7.295, 5.269, 19.645], [5.787, 10.632, 19.664], [2.747, 9.548, 19.655], [8.065, 8.475, 19.673], [6.537, 2.06, 19.658], [3.506, 0.984, 19.664], [0.47, 11.713, 19.657], [4.264, 4.205, 19.661], [1.226, 3.143, 19.656], [3.989, 10.997, 20.96], [0.962, 9.927, 20.945], [6.268, 8.847, 20.957], [4.752, 2.405, 20.944], [1.712, 1.326, 20.956], [7.034, 0.261, 20.948], [5.505, 5.626, 20.946], [2.476, 4.562, 20.947], [7.791, 3.486, 20.943], [3.237, 7.778, 20.946], [0.191, 6.686, 20.949], [4.466, 9.19, 22.224], [1.433, 8.115, 22.225], [6.744, 7.046, 22.229], [5.23, 0.603, 22.219], [2.189, 11.337, 22.227], [7.506, 10.266, 22.223], [5.991, 3.826, 22.224], [2.949, 2.756, 22.22], [8.266, 1.677, 22.225], [3.71, 5.978, 22.228], [0.675, 4.894, 22.231], [3.439, 0.972, 23.5], [0.386, 11.683, 23.501], [5.705, 10.616, 23.501], [4.187, 4.177, 23.492], [1.144, 3.103, 23.5], [6.465, 2.031, 23.488], [4.945, 7.403, 23.511], [1.907, 6.326, 23.493], [7.228, 5.255, 23.498], [2.665, 9.54, 23.502], [7.986, 8.474, 23.504], [3.911, 10.961, 24.782], [0.879, 9.898, 24.806], [6.184, 8.837, 24.797], [4.676, 2.369, 24.784], [1.648, 1.291, 24.784], [6.945, 0.227, 24.799], [5.432, 5.609, 24.781], [2.404, 4.517, 24.787], [7.705, 3.443, 24.788], [3.152, 7.752, 24.804], [0.115, 6.684, 24.792]]}, "structure_relaxed_in_r2scan": {"lattice_angstrom": [[8.349, 0.0, 0.0], [0.0, 11.807, 0.0], [3.837, -2.105, 42.476]], "species": ["Nb", "Nb", "Nb", "Nb", "Nb", "Nb", "Nb", "Nb", "Nb", "Nb", "Nb", "C", "C", "C", "C", "C", "C", "C", "C", "C", "C", "C", "Nb", "Nb", "Nb", "Nb", "Nb", "Nb", "Nb", "Nb", "Nb", "Nb", "Nb", "P", "P", "P", "P", "P", "P", "In", "In", "In", "In", "In", "In", "In", "In", "P", "P", "P", "P", "P", "P", "P", "In", "In", "In", "P", "In", "In", "In", "In", "In", "P", "P", "P", "P", "In", "In", "In", "In", "P", "P", "P", "P", "In", "In", "In", "In", "P", "P", "P", "P", "In", "In", "In", "In", "P", "P", "P", "P", "In", "In", "In", "In", "P", "P", "P", "P", "In", "In", "In", "In", "P", "P", "P", "P", "P", "P", "In", "In", "P", "P", "In", "In", "In", "In", "P", "P", "In", "In", "P", "P", "P", "P", "P", "P", "In", "In", "In", "In", "In", "In", "In", "In", "P", "P", "P", "P", "P", "P", "Nb", "Nb", "Nb", "Nb", "Nb", "Nb", "Nb", "Nb", "Nb", "Nb", "Nb", "C", "C", "C", "C", "C", "C", "C", "C", "C", "C", "C", "Nb", "Nb", "Nb", "Nb", "Nb", "Nb", "Nb", "Nb", "Nb", "Nb", "Nb", "C", "C", "C", "C", "C", "C", "C", "C", "C", "C", "C", "Nb", "Nb", "Nb", "Nb", "Nb", "Nb", "Nb", "Nb", "Nb", "Nb", "Nb", "C", "C", "C", "C", "C", "C", "C", "C", "C", "C", "C", "Nb", "Nb", "Nb", "Nb", "Nb", "Nb", "Nb", "Nb", "Nb", "Nb", "Nb", "C", "C", "C", "C", "C", "C", "C", "C", "C", "C", "C"], "cartesian_positions_angstrom": [[2.128, 5.924, -16.39], [2.889, 9.15, -16.345], [5.216, 7.047, -16.346], [1.389, 2.712, -16.339], [4.425, 3.757, -16.357], [6.711, 1.641, -16.366], [8.232, 8.092, -16.375], [5.927, 10.212, -16.322], [3.666, 0.54, -16.338], [7.45, 4.842, -16.309], [0.611, 11.33, -16.295], [6.444, 8.408, -15.098], [3.417, 7.381, -15.111], [2.664, 4.12, -15.111], [5.697, 5.213, -15.049], [1.091, 9.52, -15.052], [4.945, 2.005, -15.047], [0.328, 6.266, -15.057], [4.173, 10.618, -15.044], [7.205, 11.641, -15.009], [1.875, 0.91, -15.024], [7.93, 3.072, -15.046], [3.832, 5.592, -14.047], [3.077, 2.343, -13.938], [0.954, 4.454, -13.897], [5.496, 0.316, -13.903], [7.647, 9.743, -13.907], [4.614, 8.844, -13.878], [2.399, 10.86, -13.898], [6.945, 6.69, -13.872], [1.64, 7.705, -13.889], [6.174, 3.401, -13.851], [0.075, 1.36, -13.81], [2.234, 5.945, -12.11], [2.846, 9.054, -12.104], [1.539, 2.607, -12.045], [8.286, 7.961, -11.96], [6.148, 8.507, -11.974], [6.466, 1.691, -11.954], [4.517, 4.462, -11.632], [0.45, 11.381, -11.599], [7.882, 5.125, -11.534], [3.9, 11.751, -11.536], [2.194, 8.881, -9.54], [1.912, 2.986, -9.465], [6.297, 2.523, -9.403], [6.255, 9.076, -9.429], [0.103, 10.382, -9.331], [4.178, 10.548, -9.31], [4.22, 4.062, -9.215], [8.122, 4.323, -9.192], [2.108, 7.379, -7.413], [6.222, 7.452, -7.399], [2.061, 1.525, -7.332], [4.189, 5.876, -7.355], [8.305, 5.98, -7.275], [0.069, 11.803, -7.249], [6.301, 1.355, -7.181], [4.135, 0.077, -7.206], [2.087, 2.952, -5.218], [2.087, 8.855, -5.218], [6.262, 2.952, -5.218], [6.262, 8.855, -5.218], [0.0, 10.331, -5.218], [0.0, 4.428, -5.218], [4.174, 10.331, -5.218], [4.174, 4.428, -5.218], [4.174, 5.904, -3.131], [4.174, 0.0, -3.131], [0.0, 5.904, -3.131], [0.0, 0.0, -3.131], [2.087, 1.476, -3.131], [2.087, 7.38, -3.131], [6.262, 1.476, -3.131], [6.262, 7.38, -3.131], [6.262, 8.855, -1.044], [6.262, 2.952, -1.044], [2.087, 8.855, -1.044], [2.087, 2.952, -1.044], [4.174, 4.428, -1.044], [4.174, 10.331, -1.044], [0.0, 4.428, -1.044], [0.0, 10.331, -1.044], [0.0, 0.0, 1.044], [0.0, 5.904, 1.044], [4.174, 0.0, 1.044], [4.174, 5.904, 1.044], [6.262, 7.38, 1.044], [6.262, 1.476, 1.044], [2.087, 7.38, 1.044], [2.087, 1.476, 1.044], [2.087, 2.952, 3.131], [2.087, 8.855, 3.131], [6.262, 2.952, 3.131], [6.262, 8.855, 3.131], [0.0, 10.331, 3.131], [0.0, 4.428, 3.131], [4.174, 10.331, 3.131], [4.174, 4.428, 3.131], [4.174, 5.904, 5.218], [4.174, 0.0, 5.218], [0.0, 5.904, 5.218], [0.0, 0.0, 5.218], [2.087, 1.476, 5.218], [2.087, 7.38, 5.218], [6.262, 1.476, 5.218], [6.262, 7.38, 5.218], [8.335, 4.326, 7.238], [4.148, 4.363, 7.246], [2.073, 8.94, 7.271], [6.301, 8.902, 7.291], [4.202, 10.357, 7.315], [8.348, 10.43, 7.345], [2.084, 2.873, 7.368], [6.229, 2.888, 7.368], [4.124, 5.98, 9.179], [0.006, 5.859, 9.237], [2.018, 7.371, 9.268], [6.267, 7.31, 9.278], [8.293, 0.106, 9.467], [4.204, 11.739, 9.475], [2.142, 1.439, 9.539], [6.202, 1.558, 9.598], [0.23, 4.407, 11.297], [8.149, 10.146, 11.288], [4.241, 4.741, 11.336], [4.06, 10.003, 11.364], [1.872, 8.681, 11.437], [6.186, 8.508, 11.523], [2.367, 3.002, 11.58], [6.327, 3.225, 11.637], [0.476, 5.42, 13.561], [4.036, 5.877, 13.61], [3.516, 10.818, 13.659], [7.78, 10.77, 13.653], [6.612, 7.365, 13.905], [5.535, 0.604, 14.036], [1.638, 8.193, 14.023], [2.953, 2.666, 14.116], [0.083, 1.611, 14.125], [6.14, 3.772, 14.168], [8.085, 8.439, 15.818], [6.609, 2.057, 15.926], [2.02, 6.43, 15.872], [3.621, 0.991, 15.894], [4.256, 4.064, 15.884], [1.277, 2.994, 15.921], [7.214, 5.256, 15.894], [5.13, 7.445, 15.963], [5.771, 10.692, 15.97], [2.671, 9.454, 15.95], [0.497, 11.779, 16.051], [0.228, 6.688, 17.037], [2.497, 4.569, 17.041], [6.307, 8.853, 17.075], [5.513, 5.644, 17.072], [4.775, 2.384, 17.102], [7.822, 3.517, 17.084], [3.284, 7.755, 17.084], [0.981, 9.888, 17.092], [1.778, 1.342, 17.119], [7.073, 0.216, 17.128], [4.026, 10.964, 17.089], [0.715, 4.927, 18.303], [3.768, 5.989, 18.327], [7.552, 10.213, 18.356], [6.021, 3.849, 18.352], [1.485, 8.098, 18.388], [6.826, 7.078, 18.386], [5.302, 0.624, 18.386], [4.501, 9.18, 18.392], [2.965, 2.731, 18.396], [2.274, 11.381, 18.357], [8.298, 1.668, 18.429], [5.025, 7.401, 19.668], [1.988, 6.329, 19.669], [7.297, 5.265, 19.664], [5.772, 10.618, 19.677], [2.738, 9.538, 19.674], [8.057, 8.466, 19.674], [6.54, 2.048, 19.677], [3.499, 0.967, 19.68], [0.469, 11.702, 19.69], [4.256, 4.185, 19.667], [1.228, 3.125, 19.667], [4.002, 10.989, 21.013], [0.959, 9.922, 20.98], [6.281, 8.832, 21.004], [4.774, 2.402, 20.999], [1.732, 1.324, 21.018], [7.033, 0.239, 21.021], [5.509, 5.616, 20.994], [2.478, 4.558, 20.976], [7.812, 3.467, 21.0], [3.247, 7.754, 21.012], [0.191, 6.676, 20.99], [4.488, 9.198, 22.256], [1.455, 8.118, 22.248], [6.776, 7.05, 22.255], [5.24, 0.597, 22.249], [2.215, 11.329, 22.252], [7.534, 10.258, 22.255], [6.012, 3.828, 22.244], [2.983, 2.751, 22.25], [8.288, 1.681, 22.253], [3.736, 5.972, 22.248], [0.694, 4.9, 22.248], [3.488, 0.966, 23.519], [0.425, 11.694, 23.485], [5.746, 10.618, 23.505], [4.21, 4.179, 23.491], [1.195, 3.109, 23.516], [6.495, 2.022, 23.474], [4.987, 7.398, 23.502], [1.95, 6.314, 23.498], [7.248, 5.245, 23.492], [2.712, 9.535, 23.523], [8.036, 8.485, 23.506], [3.968, 10.98, 24.839], [0.933, 9.91, 24.839], [6.241, 8.839, 24.835], [4.723, 2.386, 24.822], [1.692, 1.313, 24.826], [6.997, 0.242, 24.826], [5.49, 5.621, 24.821], [2.449, 4.531, 24.831], [7.758, 3.465, 24.814], [3.204, 7.76, 24.835], [0.173, 6.699, 24.828]]}}], "notes_on_the_results": {"notes": ["in cell 1 the two interfaces together are rich in the semiconductor's anions, as the search could choose among a face's endings and add atoms; a real contact with fewer to draw on could have another barrier", "at electron barriers under 0.09 eV the Fermi level is inside r²SCAN's own conduction band, whose electrons may hold the barrier up", "the search could add or remove atoms at the chemical potentials given, as if from a reservoir, and the interface energy includes what that gained; had the two crystals been their only source, with pure elements left over, the same cells would give 1.32 J/m², or less if those elements reacted in turn"]}, "run_times": ["structure search with the learned potential PET-MAD, 7 runs (107 to 240 atoms): 337 to 1,165 s each on 16 vCPUs (AMD EPYC, Intel Xeon).", "r²SCAN relaxation in our DFT code (229 atoms): 633 s on 16 vCPUs (AMD EPYC).", "r²SCAN single point in our DFT code (229 atoms): 257 s on 60 vCPUs (AMD EPYC)."]}